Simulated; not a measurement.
{"formula": "MgCoP2O7", "space_group": "P2_1/c", "property": "relaxed structure and formation energy", "method": {"name": "r²SCAN+U (U = 2.3 eV on Co)", "program": "dft", "known_error": "On oxides and halides with a U in our tests, it missed measured formation enthalpies by 0.03 eV per atom and volumes by 1% on average. Its competing phases and elements may have used any of our builds. Put on one zero, their energies agreed within 0.13 meV per atom in nine of ten, but about one magnetic run in fifty ended in another state."}, "notes": ["A learned potential took the relaxation's first steps, and DFT finished it. No distortion of lower symmetry was looked for, except any that an order of spins or orbitals brings, so the crystal may be unstable against one.", "The hull is built from a list of measured and predicted phases of these elements, in the same method. Most of those were relaxed by a learned potential and then loosely by DFT, which in a few left the potential's cell as it was.", "The energies of the metals with a U, and of O₂, F₂ and Cl₂, each have a shift that is fitted to measured formation enthalpies.", "A label such as P1 counts that element's sites, in the structure's order.", "The formation energy is relative to hcp Mg, Co's fitted energy, black P (measured enthalpies usually start from red P or else from white P, which lies higher) and O₂'s fitted energy.", "The relaxed crystal is itself among the listed phases, one from the Materials Project.", "In our tests on oxides, the gap in r²SCAN with a U missed measured ones by 0.5 eV on average, and was about as often too wide as too narrow.", "r²SCAN+U can choose the wrong magnetic order, or give one to a crystal that really has none."], "caution": "Some of these results are doubtful; see the notes after them.", "structure": {"cell": {"a": 6.983, "b": 8.364, "c": 9.037, "beta": 113.47}, "sites": [["Mg", "4e", 0.194, 0.0586, 0.3186], ["Co", "4e", 0.2683, 0.0746, 0.8924], ["P", "4e", 0.0303, 0.7235, 0.9664], ["P", "4e", 0.4379, 0.7311, 0.2566], ["O", "4e", 0.0185, 0.0899, 0.6578], ["O", "4e", 0.0497, 0.6137, 0.3976], ["O", "4e", 0.123, 0.2297, 0.4515], ["O", "4e", 0.2499, 0.6678, 0.0969], ["O", "4e", 0.3795, 0.2372, 0.2959], ["O", "4e", 0.3799, 0.6113, 0.8053], ["O", "4e", 0.4728, 0.5987, 0.3813]], "relaxed_in": "r²SCAN+U (U = 2.3 eV on Co)", "before_relaxation": {"source": "a calculated one from the Materials Project", "space_group": "P2_1/c", "cell": {"a": 7.041, "b": 8.408, "c": 9.17, "beta": 113.16}, "sites": [["Mg", "4e", 0.195, 0.0599, 0.3187], ["Co", "4e", 0.2677, 0.0726, 0.892], ["P", "4e", 0.0319, 0.7266, 0.9683], ["P", "4e", 0.4401, 0.7337, 0.259], ["O", "4e", 0.012, 0.0916, 0.6531], ["O", "4e", 0.0498, 0.6108, 0.3966], ["O", "4e", 0.1227, 0.2332, 0.451], ["O", "4e", 0.2496, 0.6751, 0.1011], ["O", "4e", 0.3798, 0.241, 0.2963], ["O", "4e", 0.3865, 0.6098, 0.8134], ["O", "4e", 0.4746, 0.5968, 0.3789]]}}, "values": {"formation_energy_eV_per_atom": -2.498, "energy_above_hull_meV_per_atom": 2, "band_gap_eV": 3.78, "gap_is_direct": true, "least_direct_gap_eV": 3.78, "density_g_per_cm3": 3.53, "volume_Å3_per_atom": 11.0, "magnetic_order": "antiferromagnetic", "kind_of_order_is_decided_in_this_method": true, "net_moment_μB_per_formula_unit": 0.0, "dimensions_of_bonding": 3, "is_polar": false, "nearest_neighbours_Å": {"P–O": 1.5, "Mg–O": 1.96, "Co–O": 2.06}, "neighbours": {"Mg": "5 O at 1.96 to 2.07 Å", "Co": "6 O at 2.06 to 2.21 Å [CoO₆ octahedron, angles 77 to 112°]", "P1 and P2": "4 O at 1.50 to 1.61 Å", "O1, O2, O3 and O5": "1 P at 1.52 to 1.53 Å, 1 Mg at 2.01 to 2.07 Å and 1 Co at 2.09 to 2.21 Å", "O4": "2 P at 1.59 and 1.61 Å (141° apart)", "O6": "1 P at 1.50 Å and 1 Mg at 1.96 Å", "O7": "1 P at 1.53 Å and 2 Co at 2.06 and 2.13 Å"}, "shortest_distances_of_other_pairs_Å": {"Mg–Co": 3.14, "Co–Co": 3.29}, "lowest_mixture_of_other_formulas": [{"formula": "Co2P2O7", "space_group": "P2_1/c", "share_of_atoms": 0.5, "formation_energy_eV_per_atom": -2.133, "structure_is_from": "the Materials Project"}, {"formula": "Mg2P2O7", "space_group": "P2_1/c", "share_of_atoms": 0.5, "formation_energy_eV_per_atom": -2.866, "structure_is_from": "the Materials Project"}], "energy_above_that_mixture_meV_per_atom": 2}, "notes_on_the_results": {"notes": ["Through its 5 O, Mg shares edges with 2 Co, and corners with 5 P. Through its 6 O, Co shares edges with 2 Mg and 1 Co, and corners with 6 P. Through its 4 O, P1 shares corners with 3 Mg, 3 Co and 1 P (P–O–P 141°). Through its 4 O, P2 shares corners with 2 Mg, 3 Co and 1 P (P–O–P 141°).", "Another structure of this formula, one from the Materials Project in space group P-1, lies 1 meV per atom below the crystal, which counts as a tie, and has nearly the same volume.", "Occupations of the d shells' natural orbitals, out of 1 for each spin, with U = 2.3 eV on Co: Co, majority 1.00 × 4, 0.99 and minority 1.00 × 2, 0.10, 0.09, 0.03.", "The electrons with a U may settle in several states, and this is the lowest that a search found in this cell.", "The band gap is direct, at the zone-boundary point k = (0.5, 0, 0). The conduction bands are as low at the zone-boundary point k = (0, 0, 0.5), to within 0.01 eV. Here k is in the reciprocal axes of the conventional cell."]}, "run_times": {"relaxation_and_ground_state": ["The learned potential PET-OMat, first guess at the structure, which DFT may not use (44 atoms): 11 s on 4 vCPUs (AMD EPYC).", "r²SCAN+U single point, 24 runs: from 7 s (44 atoms, 24 k-points, light settings) to 1.7 min (44 atoms, 72 k-points, spin-polarised) on 16 vCPUs (AMD EPYC), summing to 11 min.", "r²SCAN+U search for the lowest filling of the orbitals, 2 runs (44 atoms, 6 k-points, spin-polarised, light settings): 36 s to 25 min each on 4 vCPUs (AMD EPYC).", "r²SCAN+U relaxation (44 atoms, 24 k-points, spin-polarised, 8 steps): 38 s on 16 vCPUs (AMD EPYC).", "r²SCAN+U single point with band energies, 2 runs (44 atoms, 72 k-points, spin-polarised): 77 s (bands at 46 k-points) and 93 s (bands at 108 k-points) on 16 vCPUs (AMD EPYC).", "Together these used 5.5 vCPU-hours."]}}